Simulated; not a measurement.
{"title": "A matched pair for the selective deposition of Ru: Ru(EtCp)₂, with BuSH as the inhibitor, on NiAl(110) and on SiOCH", "precursor": "Ru(EtCp)₂ [bis(ethylcyclopentadienyl)ruthenium]", "inhibitor": "BuSH [butanethiol]", "series": ["Selective deposition: Ru(EtCp)₂ [bis(ethylcyclopentadienyl)ruthenium], after BuSH [butanethiol], on two surfaces. The first is each member in turn, and the second is methylated amorphous SiO₂ (a model of SiOCH), with 2.8 Si–CH₃ and 1.4 OH per nm²"], "method": "Plane-wave PAW DFT, on periodic slabs. Learned potentials quenched any glass and proposed the poses and paths, and r²SCAN+rVV10 refined the lowest, so it gives the structures, bond lengths and charges. The other functionals' energies are single points on those structures, with hybrids only where the slab has a gap. A lower pose or path may exist, and only a few sorts of first reaction were searched. On a layer those were up to three sorts at what is left of the surface, and one attack on the inhibitor.", "known_errors": "Such calculations failed our test of whether they predict a measured selectivity. A kinetic rule, which we fixed beforehand, turned their energies into a call of growth on one surface, on the other, or with no selectivity. It was right for 22 of 50 published cases (44%), where always saying “no selectivity” is right for 25. Of the 25 selective cases it got 6 and had 3 backwards, and it called 9 of the other 25 selective. Where all the functionals agreed it was right for 19 of 38. On 24 further cases it got 11, as does that same guess. This tests the slabs, the energies and that rule together, and says nothing of any one energy's accuracy. The simpler comparisons of rates that are given here weren't tested themselves, and neither they nor the methods' agreement should be read as a forecast of whether or where a film grows. Each surface is one small, ideal patch, which is taken to stay as it is. A rate is that of the most reactive site that was found, however scarce, so a face with few such sites can seem as reactive as one with many. Steps, grain boundaries, dirt, later reactions, the precursor's decomposition in the gas and the growth of nuclei are left out, so a ratio of first steps' rates isn't a film's selectivity. This method's transition states missed our check against measurements: r²SCAN+rVV10 put 18 of 19, mostly of small molecules on silicon and metals, lower against the gas than experiments do, and was off by 0.38 eV on average (76% of their mean size, or 3.7 decades in a rate at 250 °C), and rev-vdW-DF2 by 0.30 eV (59%). A second check judged r²SCAN+rVV10's mean errors by pass marks that we fixed beforehand. Its measurements are mostly of small molecules, and its desorptions mostly of weakly bound ones, near 200 K. The 55 free-energy barriers to desorption from metals were 22% off, mostly too high, which passes, but is no better than guessing one value for all (rev-vdW-DF2 was 30% off, mostly too low, and misses). Without Au and Ag r²SCAN+rVV10's error is 32%, which would miss. The 31 on bare oxides and graphite were 18% off, which passes (rev-vdW-DF2 was 29% off, and misses). The 20 prefactors of desorption were 1.5 decades off, mostly too high, which only just passes, but is no better than guessing one value for all. The 16 free-energy barriers to a first reaction on metals were 26% off, mostly too low, which misses (rev-vdW-DF2 was 26% off, mostly too low, and misses). The 14 free-energy barriers to a layer's decomposition on metals were 51% off, mostly too high, which misses, and is no better than guessing one value for all (rev-vdW-DF2 was 50% off, and misses). The worst was four times too high, in a perfect layer that left its fragments no free site, and 3 more layers gave no value. The 10 chances that a precursor reacts at a collision were 4.2 decades off, too high in 8, which misses, and is no better than guessing one value for all (rev-vdW-DF2 was 4.0 decades off, too high in 8, and misses). About half of those references are our estimates from the dose that saturates a face, whereas the calculation is for its best site. The 12 chances that H₂ or CH₄ reacts at a collision with a metal were 1.6 decades off, too high in 12, which passes (rev-vdW-DF2 was 1.0 decades off, too high in 10, and passes). The 43 full layers' densities were 27% off, which misses. On metals the outcome was right for 42 of 43 molecules that react on heating, and 18 of 27 that leave whole, which misses. Another 5 of its slowest cases hadn't ended. No rate was checked for a precursor of Mo, Ru or Hf, on a native oxide, or for any precursor on a layer. The SiOCH slab may not be in its lowest form. ", "definitions": "Energies are electronic ones, in eV, with no zero-point term. A binding energy, a top and a reaction energy count from the surface and the molecule apart, and are negative where they lie lower. A reaction's top is its highest saddle, or what stands in for one, and its products may lie higher still. Its barrier is that top above the whole molecule's bound state, as it's given. No barrier was searched between that state and the gas or a path's start, so the desorption barrier is taken as the binding's size. A reaction's values are those of the site where its path was followed, and its product may lie lower at another. A table of the fastest reaction's rates takes each method's own fastest at each temperature. But on a layer each reaction's way in from the gas was followed too, and gives the top where it's the harder step. A layer's loss counts from the intact layer, with any co-reactant apart. It's that of one of the better-held molecules, so a weaker one may go sooner, and the last ones later. A method that has no value for it is given r²SCAN+rVV10's in the fates. Those and the uptakes are a freshly dosed layer's, before any co-reactant. A star marks what is bound to the surface, and ·H a molecule or ligand that has taken up a hydrogen.", "rates": {"about": "Rates are by transition-state theory, from each named method's energies on r²SCAN+rVV10's structures, with a value for each temperature. The spread is the range of the methods' logarithms. rev-vdW-DF2 and optB88-vdW are close kin, so their agreement shows little. Gases are ideal, with their translation, rigid rotation, symmetry number and spin. Calculated vibrations are r²SCAN+rVV10's harmonic ones, of the whole molecule and of the surface's light atoms that it engages. A small imaginary one counts as real, and any under 50 cm⁻¹ is raised to that. Estimated vibrations come from a rule of ours, which turns a gas's rigid motions into soft vibrations and is fitted to calculated ones, so their prefactors are only typical ones. On 919 calculated states, most of them outside that fit, it misses the free energy's thermal part by 12% on average (about 13-fold in a rate at 280 °C), and by far more with bulky ligands, so it's shifted to match a like calculated state where there is one. For a bulky precursor that is bonded or reacting on an insulator's layer, that shift instead comes from fits of ours to how tightly its structure is held, made on about 4,000 calculated states. With each face left out in turn, they miss those states' thermal part by 5% on average (about threefold in a rate at 250 °C). They're less sure in the most crowded states, and at a top that is no saddle. On a conductor's layer the same fits are used, and are less sure, since they were made on insulators. They're corrected there by half of their mean miss on the clean face, for that precursor or else for others. Every site is taken to cover 0.2 nm², to match the calculated one, to ignore its neighbours and to trap each molecule that strikes it while it's empty. Desorption follows from that by detailed balance. “At once” marks a constant over kT/h, about 10¹³ s⁻¹, where this theory fails and no spread is given. A reaction's rate is how fast an unreacted site is converted for good, if that were its only reaction. A product can fall back until its by-product leaves, or until a further step uses it up, which is assumed to take a second. Only the time that a site spends unreacted is counted, so a rate can exceed that step's. An H atom that splits off an arriving molecule on a metal is assumed not to return. The rate includes the wait for a molecule, so it can't exceed the collisions, and methods that all reach that limit may still differ on the barrier. Tunnelling, other conformers and a weakly bound molecule's free gliding are left out, so the spread isn't the whole error. These are single steps on an ideal face, and not rates of growth.", "celsius": [150, 250, 350], "pressures_Pa": {"precursor": 10, "inhibitor": 100}}, "surfaces": {"NiAl(110)": {"is": "bare NiAl(110)", "work_function_eV": {"r²SCAN+rVV10": 4.87}}, "SiOCH": {"is": "methylated amorphous SiO₂ (a model of SiOCH), with 2.8 Si–CH₃ and 1.4 OH per nm²", "note": "This is one patch of 1.5 nm² of one glass, whose sites differ from each other and from other patches'. It has strained small rings, and hollows about 5 Å deep. Its methyls are all on top, where a real low-k film also has them inside, and often pores.", "slab's_band_edges_from_the_vacuum_eV": {"r²SCAN+rVV10": {"highest_filled": -7.73, "lowest_empty": -1.43}, "HSE06-D3(BJ)": {"highest_filled": -8.57, "lowest_empty": -1.24}}}}, "precursor_on_the_clean_surfaces": {"NiAl(110)": {"cell": "0.92 nm², 64 atoms before the gas, 3×3 k-points and 510 eV", "doubts": ["Some of these results are doubtful; see the notes after them."], "whole_molecule": {"held_by": "no bond or hydrogen bond, going by distances", "shortest_distances_Å": {"its H to the face's Ni": 2.37}, "bader_charge_of_the_bound_molecule_e": -0.06, "binding_energy_eV": {"r²SCAN+rVV10": -0.92, "rev-vdW-DF2": -0.86, "optB88-vdW": -1.09, "spread": "0.23 eV (25%)"}, "vibrations": "calculated", "desorption": {"log10_prefactor_per_second_at_250_C": 16.9, "log10_rate_constant_per_second": {"r²SCAN+rVV10": [6.8, 8.8, 10.1], "rev-vdW-DF2": [7.6, 9.4, 10.6], "optB88-vdW": [4.9, 7.2, 8.7], "spread": [2.7, 2.2, 1.9]}}}, "fastest_reaction_by_r²SCAN+rVV10_at_250_C": {"equation": "Ru(EtCp)₂ → C₁₄H₁₇Ru* + H*, by C–H scission", "doubts": ["Some of these results are doubtful; see the notes after them."], "sort": "scission of one of its C–H bonds", "lengths_at_its_top_Å": {"C–H, parting": 1.69}, "bader_charge_of_the_gas's_atoms_at_its_end_e": -0.86, "reaction_energy_eV": {"r²SCAN+rVV10": -0.88, "rev-vdW-DF2": -0.64, "optB88-vdW": -0.71, "spread": "0.24 eV (27%)"}, "vibrations": "calculated", "log10_prefactor_per_second_at_250_C": 12.7, "notes_on_the_results": {"doubts": ["By r²SCAN+rVV10 at 250 °C its H could return within a second, so its rate holds only if that H is carried off.", "On its path the molecule comes near its periodic image, so the values include that contact.", "Its reaction energy is that of a lower form of the product, to which no way was calculated."]}}, "other_reactions": [{"equation": "Ru(EtCp)₂ → Ru(EtCp)* + EtCp*", "doubts": ["Some of these results are doubtful; see the notes after them."], "r²SCAN+rVV10": {"reaction_energy_eV": -0.51}, "notes_on_the_results": {"doubts": ["On its path the molecule comes near its periodic image, so the values include that contact.", "A path with a saddle 0.41 eV lower was passed over, for its poorer product or its other stages.", "Its reaction energy is that of a lower form of the product, to which no way was calculated."]}}], "notes_on_the_results": {"doubts": ["The bound molecule comes within 2.9 Å of its periodic image, so its energy includes that contact."]}}, "SiOCH": {"cell": "1.45 nm², 109 atoms before the gas, 1×1 k-points and 540 eV", "whole_molecule": {"held_by": "no bond or hydrogen bond, going by distances", "shortest_distances_Å": {"its C to the face's H": 2.1}, "bader_charge_of_the_bound_molecule_e": 0.03, "binding_energy_eV": {"r²SCAN+rVV10": -0.84, "rev-vdW-DF2": -0.77, "optB88-vdW": -1.1, "HSE06-D3(BJ)": -0.97, "ωB97M-V": -0.9, "spread": "0.33 eV (39%)"}, "vibrations": "calculated", "desorption": {"log10_prefactor_per_second_at_250_C": 17.3, "log10_rate_constant_per_second": {"r²SCAN+rVV10": [8.6, 10.3, 11.4], "rev-vdW-DF2": [9.3, 10.9, 11.9], "optB88-vdW": [5.5, 7.8, 9.3], "HSE06-D3(BJ)": [7.0, 9.0, 10.3], "ωB97M-V": [7.8, 9.6, 10.8], "spread": [3.8, 3.1, 2.6]}}}, "fastest_reaction_by_r²SCAN+rVV10_at_250_C": {"equation": "O–H* + Ru(EtCp)₂ → O–Ru(EtCp)* + EtCpH", "doubts": ["Some of these results are doubtful; see the notes after them."], "sort": "exchange of its EtCp with the face's O–H", "lengths_at_its_top_Å": {"O–H, parting": 1.24, "H–C, forming": 1.35, "Ru–O, forming": 2.17}, "reaction_energy_with_the_by_product_in_the_gas_eV": {"r²SCAN+rVV10": 1.98, "rev-vdW-DF2": 1.89, "optB88-vdW": 1.57, "HSE06-D3(BJ)": 1.96, "ωB97M-V": 2.02, "spread": "0.45 eV (23%)"}, "desorption_barrier_of_the_by_product_eV": {"r²SCAN+rVV10": 1.73, "rev-vdW-DF2": 1.62, "optB88-vdW": 1.71, "HSE06-D3(BJ)": 1.57, "ωB97M-V": 1.57, "spread": "0.16 eV (9%)"}, "vibrations": "calculated", "log10_prefactor_per_second_at_250_C": 12.2, "notes_on_the_results": {"doubts": ["A stretch of its way has no located saddle, and a higher one may lie there."]}}}}, "inhibitor_on_the_clean_surfaces": {"NiAl(110)": {"cell": "0.92 nm², 64 atoms before the gas, 3×3 k-points and 510 eV", "whole_molecule": {"held_by": "1 bond between its S and the face's Ni", "shortest_distances_Å": {"its S to the face's Ni": 2.24}, "bader_charge_of_the_bound_molecule_e": 0.02, "binding_energy_eV": {"r²SCAN+rVV10": -0.97, "rev-vdW-DF2": -0.83, "optB88-vdW": -0.86, "spread": "0.14 eV (14%)"}, "vibrations": "calculated", "desorption": {"log10_prefactor_per_second_at_250_C": 17.7, "log10_rate_constant_per_second": {"r²SCAN+rVV10": [7.3, 9.3, 10.6], "rev-vdW-DF2": [8.9, 10.6, 11.7], "optB88-vdW": [8.6, 10.3, 11.5], "spread": [1.6, 1.3, 1.1]}}}, "fastest_reaction_by_r²SCAN+rVV10_at_250_C": {"equation": "BuSH → SBu* + H*, by S–H scission", "doubts": ["Some of these results are doubtful; see the notes after them."], "sort": "scission of its S–H bond", "lengths_at_its_top_Å": {"S–H, parting": 1.51}, "bader_charge_of_the_gas's_atoms_at_its_end_e": -1.23, "reaction_energy_eV": {"r²SCAN+rVV10": -2.02, "rev-vdW-DF2": -1.62, "optB88-vdW": -1.54, "spread": "0.48 eV (24%)"}, "vibrations": "calculated and estimated", "log10_prefactor_per_second_at_250_C": 12.9, "notes_on_the_results": {"doubts": ["Its top has no imaginary vibration among the atoms that were moved, so it's very flat, or needs more of the face to move.", "Its reaction energy is that of a lower form of the product, to which no way was calculated."]}}, "other_reactions": [{"equation": "BuSH → SH* + C₄H₉*", "doubts": ["Some of these results are doubtful; see the notes after them."], "r²SCAN+rVV10": {"reaction_energy_eV": -1.29}, "notes_on_the_results": {"doubts": ["Its reaction energy is that of a lower form of the product, to which no way was calculated."]}}]}, "SiOCH": {"cell": "1.45 nm², 109 atoms before the gas, 1×1 k-points and 540 eV", "whole_molecule": {"held_by": "1 hydrogen bond between its S and the face's H and 1 hydrogen bond between its H and the face's O", "shortest_distances_Å": {"its S to the face's H": 2.22, "its H to the face's O": 2.27}, "bader_charge_of_the_bound_molecule_e": 0.06, "binding_energy_eV": {"r²SCAN+rVV10": -0.76, "rev-vdW-DF2": -0.75, "optB88-vdW": -0.96, "HSE06-D3(BJ)": -0.87, "ωB97M-V": -0.77, "spread": "0.21 eV (28%)"}, "vibrations": "calculated", "desorption": {"log10_prefactor_per_second_at_250_C": 16.9, "log10_rate_constant_per_second": {"r²SCAN+rVV10": [9.3, 10.8, 11.7], "rev-vdW-DF2": [9.4, 10.8, 11.8], "optB88-vdW": [6.8, 8.8, 10.1], "HSE06-D3(BJ)": [7.9, 9.6, 10.8], "ωB97M-V": [9.1, 10.6, 11.6], "spread": [2.6, 2.0, 1.7]}}}, "fastest_reaction_by_r²SCAN+rVV10_at_250_C": {"equation": "OH* + BuSH → SBu* + H₂O", "sort": "condensation of its S–H with the face's O–H group", "lengths_at_its_top_Å": {"S–H, parting": 1.76, "Si–O, parting": 1.8, "H–O, forming": 1.11, "Si–S, forming": 2.4}, "reaction_energy_with_the_by_product_in_the_gas_eV": {"r²SCAN+rVV10": 0.29, "rev-vdW-DF2": 0.25, "optB88-vdW": 0.14, "HSE06-D3(BJ)": 0.13, "ωB97M-V": 0.24, "spread": "0.16 eV (55%)"}, "desorption_barrier_of_the_by_product_eV": {"r²SCAN+rVV10": 0.32, "rev-vdW-DF2": 0.26, "optB88-vdW": 0.31, "HSE06-D3(BJ)": 0.26, "ωB97M-V": 0.28, "spread": "0.06 eV (19%)"}, "vibrations": "calculated and estimated", "log10_prefactor_per_second_at_250_C": 11.5}, "other_reactions": [{"equation": "BuSH → SBu* + H*, by S–H scission, opening one of the face's Si–O bonds", "r²SCAN+rVV10": {"reaction_energy_eV": -0.4}, "notes_on_the_results": {"doubts": ["At 250 °C its product mostly falls back."]}}]}}, "inhibitor_layers": {"NiAl(110)": {"form": "a layer of C₄H₉S from BuSH, held by S–Ni bonds (BuSH → C₄H₉S* + ½ H₂)", "molecules_in_the_cell": 6, "molecules_per_nm2": 6.5, "height_Å": 7.5, "bonds_to_the_face": {"S–Ni": {"for_each_molecule": 1.3, "mean_Å": 2.26}, "S–Al": {"for_each_molecule": 1.7, "mean_Å": 2.51}}, "share_of_the_face_hidden_from_above": 1.0, "widest_opening_from_above_Å": 0.0, "widest_opening_with_one_missing_Å": 1.6, "energy_of_adding_the_first_eV": {"r²SCAN+rVV10": -1.53, "rev-vdW-DF2": -1.3, "optB88-vdW": -1.29, "spread": "0.24 eV (16%)"}, "loss_by_heat": {"equation": "C₄H₉S* → C₄H₉* + S*", "doubts": ["Some of these results are doubtful; see the notes after them."], "reaction_energy_eV": {"r²SCAN+rVV10": 0.7, "rev-vdW-DF2": 0.58, "optB88-vdW": 0.55, "spread": "0.15 eV (21%)"}, "vibrations": "calculated and estimated", "log10_rate_of_crossing_its_top_per_molecule_per_second": {"r²SCAN+rVV10": [0.8, 3.2, 4.8], "rev-vdW-DF2": [2.3, 4.4, 5.8], "optB88-vdW": [2.1, 4.2, 5.7], "spread": [1.5, 1.2, 1.0]}, "notes_on_the_results": {"doubts": ["By r²SCAN+rVV10 at 250 °C its product mostly falls back, so its rate of crossing is an upper limit on its decomposing by this path.", "In C₄H₉S* → C₄H₉* + S* nothing was followed to the gas. Its products lie where the path ended, which may be far above their lowest places. So the molecule may decompose nearly as fast as it crosses that top."]}}}, "SiOCH": {"no_layer": "No layer was built, since by r²SCAN+rVV10 the whole molecule leaves within a second even at 100 °C, and no reaction that was found would leave a lasting product within an hour at 1 kPa and up to 400 °C."}}, "precursor_on_a_full_layer": {"NiAl(110)": {"note": "These take the layer as given, though r²SCAN+rVV10 doesn't show it to stay at 150 or 250 or 350 °C.", "cell": "0.92 nm², with 148 atoms in the slab and its layer, 2×2 k-points and a cutoff of 510 eV", "doubts": ["Some of these results are doubtful; see the notes after them."], "not_searched": ["The clean face's reaction Ru(EtCp)₂ → Ru(EtCp)* + EtCp* wasn't searched here."], "whole_molecule": {"held_by": "no bond or hydrogen bond, going by distances", "shortest_distances_Å": {"its H to an inhibitor's H": 2.19}, "height_of_its_Ru_above_the_undisturbed_layer's_highest_heavy_atom_Å": 4.1, "bader_charge_of_the_bound_molecule_e": 0.01, "binding_energy_eV": {"r²SCAN+rVV10": -0.64, "rev-vdW-DF2": -0.65, "optB88-vdW": -0.96, "spread": "0.32 eV (50%)"}, "vibrations": "estimated", "desorption": {"log10_rate_constant_per_second": {"r²SCAN+rVV10": [11.9, "at once", "at once"], "rev-vdW-DF2": [11.8, 13.0, "at once"], "optB88-vdW": [8.1, 10.0, 11.3], "spread": [3.8, null, null]}}}, "notes_on_the_results": {"doubts": ["The bound precursor comes within 2.6 Å of its periodic image, so its energy includes that contact."]}}}, "precursor_on_a_layer_with_one_molecule_missing": {"NiAl(110)": {"note": "These take the layer as given, though r²SCAN+rVV10 doesn't show it to stay at 150 or 250 or 350 °C.", "cell": "0.92 nm², with 134 atoms in the slab and its layer, 2×2 k-points and a cutoff of 510 eV", "not_searched": ["The clean face's reaction Ru(EtCp)₂ → Ru(EtCp)* + EtCp* wasn't searched here."], "whole_molecule": {"held_by": "no bond or hydrogen bond, going by distances", "shortest_distances_Å": {"its C to an inhibitor's H": 2.73}, "height_of_its_Ru_above_the_undisturbed_layer's_highest_heavy_atom_Å": 2.5, "bader_charge_of_the_bound_molecule_e": 0.01, "binding_energy_eV": {"r²SCAN+rVV10": -0.76, "rev-vdW-DF2": -0.71, "optB88-vdW": -1.04, "spread": "0.33 eV (43%)"}, "vibrations": "estimated", "desorption": {"log10_prefactor_per_second_at_250_C": 18.2, "log10_rate_constant_per_second": {"r²SCAN+rVV10": [10.5, 12.0, 13.0], "rev-vdW-DF2": [11.1, 12.5, "at once"], "optB88-vdW": [7.2, 9.3, 10.8], "spread": [3.9, 3.2, null]}}}, "fastest_reaction_by_r²SCAN+rVV10_at_250_C": {"equation": "Ru(EtCp)₂ → C₁₄H₁₇Ru* + H*, by C–H scission", "doubts": ["Its way in between the inhibitors wasn't followed all the way from the gas, and may have a higher point.", "Some of these results are doubtful; see the notes after them."], "sort": "scission of one of its C–H bonds", "lengths_at_its_top_Å": {"C–H, parting": 1.86}, "reaction_energy_eV": {"r²SCAN+rVV10": 2.11, "rev-vdW-DF2": 2.35, "optB88-vdW": 1.92, "spread": "0.43 eV (20%)"}, "vibrations": "estimated", "log10_prefactor_per_second_at_250_C": 11.8, "notes_on_the_results": {"doubts": ["By r²SCAN+rVV10 at 250 °C its H could return within a second, so its rate holds only if that H is carried off.", "The search met a form of the layer that lies 0.23 eV below the one that it was given, and its energies count from that."]}}, "notes_on_the_results": {"doubts": ["The search met a form of the layer that lies 0.23 eV below the one that it was given, and its energies count from that."]}}}, "comparison": {"about": "These are calculated steps on ideal slabs, and no forecast of whether or where a film grows, even where the methods agree. A rule that we built on such steps called 22 of 50 published cases of selective deposition rightly (44%), where always saying “no selectivity” gets 25. What follows comes from the same states as the rates above. The precursor's uptake is how often an empty site gains it for at least a second. Where the bound molecule stays that long, every collision is assumed to count, less any that a calculated saddle before that state turns back. Otherwise it's the collisions times the chance of its likeliest reaction that leaves its central atom there. It has a range where a product can fall back or carry that atom off, or where the whole molecule, if it ignored its neighbours, would fill most sites but leaves within a second, as the further step that uses that state up takes a second or no time. Where r²SCAN+rVV10 has a by-product leave within that second, its calculated exit is the further step, and gives no range. By our own criterion the inhibitor stays where a lone molecule takes the layer's form within 100 s at 100 Pa, and then can't return to the gas within a second. A form that loses an H to a metal, or an acidic one to a bare metallic nitride's N or a metal's adsorbed O (whose hop to the metal is assumed), stays instead unless it's over 0.2 eV uphill in free energy, with that H adsorbed or gone as H₂ at 0.1 Pa, and always where we lack the H's energy. The layer is then taken to be complete, unless heat removes one of its molecules, or takes one over the top of a scission on a metal (other than a β hydrogen's), within a second, which may only thin it, and the precursor then has no rate. Nor has it where a form that wouldn't last crosses such a top, or loses one of two fragments other than H, sooner than it returns to the gas. Otherwise, where no form stays the surface is taken to be clean, though a few molecules may still break there, and where only another form does, whose layer wasn't calculated, the precursor has no rate. A layer is full by our own cut-off on what a further molecule gains, and a missing molecule's site is as it was before the inhibitor came. Further bonds, cross-links and reactions of a molecule's leftover ligands are left out, and only a few sorts of loss were searched. A form that has given off a by-product is assumed not to return, though on a hydroxylated oxide it might, by taking a neighbouring OH's proton.", "the_inhibitor's_fate": {"NiAl(110)": {"r²SCAN+rVV10": ["thins or decomposes", "thins or decomposes", "thins or decomposes"], "rev-vdW-DF2": ["thins or decomposes", "thins or decomposes", "thins or decomposes"], "optB88-vdW": ["thins or decomposes", "thins or decomposes", "thins or decomposes"]}, "SiOCH": {"r²SCAN+rVV10": ["reacts too slowly to stay", "reacts too slowly to stay", "reacts too slowly to stay"], "rev-vdW-DF2": ["reacts too slowly to stay", "reacts too slowly to stay", "reacts too slowly to stay"], "optB88-vdW": ["reacts too slowly to stay", "reacts too slowly to stay", "reacts too slowly to stay"], "HSE06-D3(BJ)": ["reacts too slowly to stay", "reacts too slowly to stay", "reacts too slowly to stay"], "ωB97M-V": ["reacts too slowly to stay", "reacts too slowly to stay", "reacts too slowly to stay"]}}, "log10_of_the_precursor's_uptake_on_NiAl(110)_over_that_on_SiOCH": {"without the inhibitor": {"r²SCAN+rVV10": ["17.2 to 21.2", 16.5, 13.2], "rev-vdW-DF2": ["15.3 to 18.3", 13.9, 11.1], "optB88-vdW": ["11.5 to 15.2", 11.5, 9.0], "spread": [6.0, 5.0, 4.2]}}, "at_250_C": {"the inhibitor": "By r²SCAN+rVV10, on NiAl(110) the inhibitor thins or decomposes, and on SiOCH it reacts too slowly to stay. On NiAl(110) heat breaks up a better-held molecule of the layer in very roughly 10^-3 s (C₄H₉S* → C₄H₉* + S*, +0.7 eV), though its fragments may rejoin. What that leaves can differ from the calculated gap.", "without the inhibitor": "By r²SCAN+rVV10, on NiAl(110) the precursor is taken up by reacting (Ru(EtCp)₂ → C₁₄H₁₇Ru* + H*, by C–H scission), at about 10^2 s⁻¹. On NiAl(110) that holds only if the H that it loses doesn't return. On SiOCH the precursor is taken up by reacting (O–H* + Ru(EtCp)₂ → O–Ru(EtCp)* + EtCpH), at under 10^-10 s⁻¹. On SiOCH part of that reaction's way has no calculated top, so the rate may be too high. Its calculated uptake is at least tenfold faster on NiAl(110) by all 3 methods."}}, "run_times": {"about": "Measured hours of all the calculations that this pair draws on, most of which other records share. A card is a GPU.", "programs": ["dft", "dft", "PET-MAD-S 1.6.0", "simple-dftd3 1.7"], "r²SCAN+rVV10": {"core_hours": 933.28, "card_hours": 0.04}, "rev-vdW-DF2": {"core_hours": 70.89}, "optB88-vdW": {"core_hours": 81.15}, "HSE06-D3(BJ)": {"core_hours": 0.17, "card_hours": 0.06}, "ωB97M-V": {"core_hours": 0.43, "card_hours": 0.14}, "searches, and other runs": {"core_hours": 394.32, "card_hours": 0.18}}}